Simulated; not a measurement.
{"property": "hyperfine couplings of a paramagnetic defect, as ESR and ENDOR would see them", "host": "Hf₀.₅Zr₀.₅O₂ in hafnia's polar orthorhombic form, with Hf and Zr in alternate (001) planes", "formula": "HfZrO4", "defect": "Co on a site of Hf", "symbol": "Co_Hf", "charge": -3, "spin_S": "1", "method": "Every coupling is calculated by DFT, and not measured, in the plane-wave PAW program VASP 6.6.1 (a patched build), with the tensors as in Szász, Hornos, Marsman and Gali (Phys. Rev. B 88, 075202). Each is under its method's name: the screened hybrid HSE06; DD-PBE0, an unscreened hybrid with a share of 1/ε∞ = 0.205 of exact exchange (with ε∞ from r²SCAN in our DFT code); the meta-GGA r²SCAN; or the GGA PBEsol. With less exact exchange a trapped carrier tends to spread further. The cell has 144 sites, on r²SCAN's lattice from our DFT code, with the Γ point alone, a cutoff of 400 eV and the PAW files Co_pv, Hf_sv, O and Zr_sv_GW. The starting structure and the spin came from an earlier search over sites, shapes and spins, in r²SCAN and HSE06 in our DFT code. HSE06 relaxed it at that spin, aiming at forces under 0.05 eV/Å. Each method was then made self-consistent at that one structure and spin, from HSE06's orbitals. The contact term includes VASP's perturbative term for the core's polarisation at Co and O, which VASP finds with a GGA's potential in every method. It leaves out the frozen core's polarisation at Hf and Zr. No quadrupole coupling is given for Hf, as the field gradient there depends too much on the PAW file or on spin–orbit coupling. No zero-field splitting is given, since this method can't give one for spins on heavier atoms or on separate anions. The calculation is scalar-relativistic, with no spin–orbit coupling, and so has no g shift and no orbital term. It has no vibrations either. Nuclear spins, moments and abundances are from EasySpin's table, after Stone (IAEA INDC(NDS)-0658 and 0650).", "lab_check": "For transition-metal guests' own nuclei, the method missed its check against 28 measured couplings: HSE06's median error in a coupling's size was 39%, with 8 within 30%. DD-PBE0's was 39%, r²SCAN's 51% and PBEsol's 48%. Even the 16 d³ and d⁵ ions of V to Fe, which have little orbital moment, were all too small in size in HSE06, by 30 to 57%. The 5 d⁷ and d⁸ ions of Co, Ni and Cu, whose orbital term is left out, were all too large, by 15 to 216%. For nuclei other than transition-metal guests' own, the method passed its check against 73 measured couplings of 45 centres: HSE06's median error in a coupling's size was 7%, with 65 within 30%. DD-PBE0's was 7%, r²SCAN's 10% and PBEsol's 19%. HSE06's median error in 16 measured quadrupole couplings' sizes was 8%, and 58 of 71 centres had the point group of their source's model. Signs weren't checked, and many of the measured values were read from abstracts or from others' tables. Another 8 measured centres have no finished calculation.", "known_error": "In tests in HSE06 on a few centres, the largest coupling of the atom with the most spin changed by up to 7% in a cell twice as large (5 centres, in SiC, AlN, Si₃N₄ and HfO₂), by up to 3% with a higher cutoff and finer grids (9 centres), and by under 1% when relaxed further (10). In the first two of those tests, weaker couplings changed by up to 11% and 6%. All of those were at the Γ point. For five more centres in smaller cells of InGaZnO₄, In₂O₃ and ZnO, three of them at a mean-value point, the higher cutoff and finer grids changed none by over 4%. In narrower gaps the spin reaches further, and the errors are larger: for Se⁺ in Si, in PBEsol, 512 sites on a mesh changed the nearest Si's coupling by about 20%, and a weaker one by over a factor of two. Each PAW file was tested on a few small radicals or free ions, against all-electron X2C in PySCF in the same functional, with the coupling's operator by our own code. Each isotope below has VASP's error in a for the worst test with s-like spin, and for the worst with pure p or d spin, whose a comes from polarisation alone, where there was such a test. Those errors are percentages of the all-electron HSE06 value, and a positive one lies on the side away from zero. With p or d spin, much of r²SCAN's and PBEsol's difference from HSE06 in a is this error in the core's treatment, so b and the atoms' spins compare the functionals more fairly. The field gradients weren't tested in that way. Quadrupole couplings of B, Zn, Ga, Ge and In may be somewhat off. Searching 47 defects again, with three times the random moves, found a state that was over 0.1 eV lower at 5 of their 154 stable charges (3%), all in oxides.", "definitions": "Couplings are for H = S·A·I, with the state's whole spin S, and include the sign of the isotope's magnetic moment. The isotropic part a is the contact term. The axial part b is half of the dipolar principal value of largest size, so an axial tensor has a + 2b along its axis and a − b across it. At g = 2, 28.0 MHz splits a line by 1 mT. Vzz is the electric field gradient's principal value of largest size, and η is |Vxx − Vyy|/|Vzz|. In the methods other than HSE06, b and Vzz are from the principal values whose axes lie nearest to HSE06's. An atom's spin is the net spin, in electrons, of all the space that is nearer to it than to any other atom, so a vacancy's is shared among its neighbours. The parts by angular momentum are those within its PAW sphere, which misses much of a diffuse orbital and can take in some of a neighbour's. Places are in Å from the defect's middle. They and the axes are in the Cartesian frame of the primitive cell below. A small v is a vacancy.", "notes": ["Spin lies in the d shell of Co. Except in high-spin d⁵ and octahedral d³, the missing orbital term can change its couplings by up to a factor of three, or even their sign.", "A small a of Zr is rough, and wasn't used in finding the point group. The couplings were calculated with VASP's fine grid doubled. "], "structure_in_HSE06": {"in_words": "One Co lies 0.66 Å from a 7-fold site of Hf, with 5 O at 2.02 to 2.42 Å. Of the host's other atoms, these have drawn together: O–Hf from 3.44 to 2.88 Å.", "atoms_as_element_x_y_z_spin": ["Co 0.00 0.00 0.00 2.04", "O 0.26 0.42 1.96 0.01", "O -1.16 1.26 -1.16 0.01", "O 1.57 0.61 -1.24 0.01", "O 1.07 -1.88 0.92 0.02", "O -1.70 -1.47 0.89 0.01", "O 1.00 -2.01 -1.76 0.00"]}, "spin_on_all_atoms_by_element": {"HSE06": {"Co": 2.04, "Hf": -0.01, "O": 0.04, "Zr": -0.07}, "DD-PBE0": {"Co": 2.03, "Hf": 0.0, "O": 0.04, "Zr": -0.07}, "r²SCAN": {"Co": 2.02, "Hf": -0.01, "O": 0.06, "Zr": -0.08}, "PBEsol": {"Co": 1.99, "Hf": -0.01, "O": 0.1, "Zr": -0.09}}, "isotopes": {"⁵⁹Co": {"I": "7/2", "γ/2π_MHz/T": 10.077, "Q_barn": 0.42, "natural_abundance_percent": 100.0, "tests_on_radicals": {"with pure d spin": {"all_electron_a_in_HSE06_MHz": -307, "VASP's_error_percent": {"HSE06": 6, "r²SCAN": 34, "PBEsol": 7}}}}, "¹⁷O": {"I": "5/2", "γ/2π_MHz/T": -5.774, "Q_barn": -0.0256, "natural_abundance_percent": 0.038, "tests_on_radicals": {"with s-like spin": {"all_electron_a_in_HSE06_MHz": -275, "VASP's_error_percent": {"HSE06": 3, "r²SCAN": 15, "PBEsol": 6}}, "with pure p spin": {"all_electron_a_in_HSE06_MHz": -58.8, "VASP's_error_percent": {"HSE06": 5, "r²SCAN": 69, "PBEsol": 19}}, "VASP's_error_in_b_in_HSE06_percent": 2}}, "⁹¹Zr": {"I": "5/2", "γ/2π_MHz/T": -3.975, "Q_barn": -0.176, "natural_abundance_percent": 11.22, "tests_on_radicals": {"with pure d spin": {"all_electron_a_in_HSE06_MHz": 241, "VASP's_error_percent": {"HSE06": 16, "r²SCAN": 58}}, "with s-like spin": {"all_electron_a_in_HSE06_MHz": -255, "VASP's_error_percent": {"HSE06": -12, "r²SCAN": -9, "PBEsol": -10}}, "VASP's_error_in_b_in_HSE06_percent": 0}}, "¹⁷⁷Hf": {"I": "7/2", "γ/2π_MHz/T": 1.728, "Q_barn": 3.37, "natural_abundance_percent": 18.6, "tests_on_radicals": {"with pure d spin": "none", "with s-like spin": {"all_electron_a_in_HSE06_MHz": 511, "VASP's_error_percent": {"HSE06": 10, "r²SCAN": 10, "PBEsol": 12}}, "VASP's_error_in_b_in_HSE06_percent": -7}}}, "about_the_shells": "No symmetry was imposed on the runs. The approximate point group has those of the crystal's operations that keep the nearby atoms within 0.07 Å (0.2 Å in a flexible network, if its bonds match), and the main spins and their couplings within 15%, in HSE06 or on a mesh if one was run. Spins and tensors are averaged over it, since the supercell and its k-point often have less symmetry than the defect. Where they split like nuclei by more than that, the group found is too low. A shell is the nuclei of one element that lie about as far from the defect's middle and whose principal values match within about 5% of the largest, by symmetry or by chance. Its values are their mean, and its place, neighbours and axis are those of one of them. Only the defect's own atoms, those with the most spin and the most strongly coupled are given, and none that lies nearly as close to the defect's image in the next cell. The values are for one frozen structure, whose spin can be gathered on fewer atoms than ESR finds. A real centre that hops or tunnels between like distortions shows their average, and one on another of the host's sites may differ.", "approximate_point_group": "C1", "shells": [{"nucleus": "⁵⁹Co", "count": 1, "role": "the defect's own and the one with the most spin in HSE06", "place_Å": "0.00 0.00 0.00", "neighbours": "3 O at 2.02 to 2.09 Å", "spin_on_each_atom": {"HSE06": 2.038, "DD-PBE0": 2.032, "r²SCAN": 2.02, "PBEsol": 1.99}, "spin_in_its_sphere_in_HSE06": {"s": 0.001, "p": 0.012, "d": 2.027}, "isotropic_a_MHz": {"HSE06": -224, "DD-PBE0": -217, "r²SCAN": -192, "PBEsol": -184}, "core's_part_of_a_in_HSE06_MHz": -256, "axial_b_MHz": {"HSE06": 25.2, "DD-PBE0": 25.1, "r²SCAN": 18.9, "PBEsol": 25.7}, "principal_values_in_HSE06_MHz": [-252, -246, -173], "axis_of_b_in_HSE06": "0.14 -0.26 0.96", "quadrupole_coupling_eQVzz/h_MHz": {"HSE06": 43.1, "DD-PBE0": 42.5, "r²SCAN": 46.7, "PBEsol": 41.4}, "η_in_HSE06": 0.89}, {"nucleus": "¹⁷O", "count": 1, "place_Å": "1.57 0.61 -1.24", "from_the_nearest_atom_with_the_most_spin_Å": 2.09, "neighbours": "1 Hf at 1.98 Å, 1 Zr at 2.04 Å and 1 Co at 2.09 Å", "spin_on_each_atom": {"HSE06": 0.011, "DD-PBE0": 0.012, "r²SCAN": 0.015, "PBEsol": 0.024}, "spin_in_its_sphere_in_HSE06": {"s": 0.003, "p": 0.009}, "isotropic_a_MHz": {"HSE06": -13.0, "DD-PBE0": -13.1, "r²SCAN": -13.7, "PBEsol": -14.0}, "core's_part_of_a_in_HSE06_MHz": 0.66, "axial_b_MHz": {"HSE06": -1.92, "DD-PBE0": -1.98, "r²SCAN": -2.12, "PBEsol": -2.62}, "principal_values_in_HSE06_MHz": [-16.8, -11.2, -10.8], "axis_of_b_in_HSE06": "0.77 0.22 -0.60", "quadrupole_coupling_eQVzz/h_MHz": {"HSE06": -1.78, "DD-PBE0": -1.8, "r²SCAN": -1.84, "PBEsol": -2.01}, "η_in_HSE06": 0.65}, {"nucleus": "¹⁷O", "count": 1, "place_Å": "1.07 -1.88 0.92", "from_the_nearest_atom_with_the_most_spin_Å": 2.35, "neighbours": "1 Hf at 2.08 Å, 2 Zr at 2.11 to 2.17 Å and 1 Co at 2.35 Å", "spin_on_each_atom": {"HSE06": 0.015, "DD-PBE0": 0.016, "r²SCAN": 0.018, "PBEsol": 0.025}, "spin_in_its_sphere_in_HSE06": {"s": 0.003, "p": 0.013}, "isotropic_a_MHz": {"HSE06": -11.5, "DD-PBE0": -11.6, "r²SCAN": -12.4, "PBEsol": -12.6}, "core's_part_of_a_in_HSE06_MHz": 0.99, "axial_b_MHz": {"HSE06": -2.13, "DD-PBE0": -2.19, "r²SCAN": -2.29, "PBEsol": -2.77}, "principal_values_in_HSE06_MHz": [-15.7, -9.46, -9.18], "axis_of_b_in_HSE06": "-0.44 0.80 -0.42", "quadrupole_coupling_eQVzz/h_MHz": {"HSE06": 1.35, "DD-PBE0": 1.28, "r²SCAN": 1.17, "PBEsol": 0.99}, "η_in_HSE06": 0.68}, {"nucleus": "¹⁷O", "count": 1, "place_Å": "0.26 0.42 1.96", "from_the_nearest_atom_with_the_most_spin_Å": 2.02, "neighbours": "2 Zr at 1.97 to 2.04 Å, 1 Co at 2.02 Å and 1 Hf at 2.88 Å", "spin_on_each_atom": {"HSE06": 0.006, "DD-PBE0": 0.007, "r²SCAN": 0.013, "PBEsol": 0.021}, "spin_in_its_sphere_in_HSE06": {"s": 0.002, "p": 0.013}, "isotropic_a_MHz": {"HSE06": -11.2, "DD-PBE0": -11.2, "r²SCAN": -11.8, "PBEsol": -11.4}, "core's_part_of_a_in_HSE06_MHz": 1.09, "axial_b_MHz": {"HSE06": -2.19, "DD-PBE0": -2.24, "r²SCAN": -2.46, "PBEsol": -2.95}, "principal_values_in_HSE06_MHz": [-15.6, -9.35, -8.76], "axis_of_b_in_HSE06": "0.12 0.27 0.96", "quadrupole_coupling_eQVzz/h_MHz": {"HSE06": -1.59, "DD-PBE0": -1.64, "r²SCAN": -1.71, "PBEsol": -2.05}, "η_in_HSE06": 0.91}, {"nucleus": "¹⁷O", "count": 1, "place_Å": "-1.16 1.26 -1.16", "from_the_nearest_atom_with_the_most_spin_Å": 2.07, "neighbours": "1 Zr at 2.01 Å, 1 Hf at 2.04 Å and 1 Co at 2.07 Å", "spin_on_each_atom": {"HSE06": 0.009, "DD-PBE0": 0.011, "r²SCAN": 0.015, "PBEsol": 0.024}, "spin_in_its_sphere_in_HSE06": {"s": 0.002, "p": 0.006}, "isotropic_a_MHz": {"HSE06": -11.5, "DD-PBE0": -11.5, "r²SCAN": -12.0, "PBEsol": -12.3}, "core's_part_of_a_in_HSE06_MHz": 0.37, "axial_b_MHz": {"HSE06": -1.52, "DD-PBE0": -1.56, "r²SCAN": -1.66, "PBEsol": -2.09}, "principal_values_in_HSE06_MHz": [-14.5, -10.1, -9.81], "axis_of_b_in_HSE06": "0.60 -0.54 0.59", "quadrupole_coupling_eQVzz/h_MHz": {"HSE06": -1.66, "DD-PBE0": -1.69, "r²SCAN": -1.71, "PBEsol": -1.93}, "η_in_HSE06": 0.71}, {"nucleus": "¹⁷O", "count": 1, "place_Å": "-1.70 -1.47 0.89", "from_the_nearest_atom_with_the_most_spin_Å": 2.42, "neighbours": "2 Zr at 2.09 to 2.14 Å and 1 Hf at 2.16 Å", "spin_on_each_atom": {"HSE06": 0.011, "DD-PBE0": 0.012, "r²SCAN": 0.013, "PBEsol": 0.018}, "spin_in_its_sphere_in_HSE06": {"s": 0.002, "p": 0.006}, "isotropic_a_MHz": {"HSE06": -8.55, "DD-PBE0": -8.76, "r²SCAN": -9.63, "PBEsol": -9.96}, "core's_part_of_a_in_HSE06_MHz": 0.43, "axial_b_MHz": {"HSE06": -1.36, "DD-PBE0": -1.39, "r²SCAN": -1.47, "PBEsol": -1.71}, "principal_values_in_HSE06_MHz": [-11.3, -7.24, -7.13], "axis_of_b_in_HSE06": "0.66 0.67 -0.34", "quadrupole_coupling_eQVzz/h_MHz": {"HSE06": -1.13, "DD-PBE0": -1.09, "r²SCAN": -1.04, "PBEsol": -0.83}, "η_in_HSE06": 0.69}, {"nucleus": "⁹¹Zr", "count": 1, "place_Å": "-0.57 2.19 2.19", "from_the_nearest_atom_with_the_most_spin_Å": 3.15, "neighbours": "7 O at 1.97 to 2.29 Å", "spin_on_each_atom": {"HSE06": -0.039, "DD-PBE0": -0.039, "r²SCAN": -0.039, "PBEsol": -0.041}, "spin_in_its_sphere_in_HSE06": {"s": -0.003, "p": -0.001, "d": -0.025}, "isotropic_a_MHz": {"HSE06": -1.91, "DD-PBE0": -1.93, "r²SCAN": -1.54, "PBEsol": -0.95}, "axial_b_MHz": {"HSE06": 0.84, "DD-PBE0": 0.84, "r²SCAN": 0.73, "PBEsol": 0.88}, "principal_values_in_HSE06_MHz": [-2.8, -2.69, -0.23], "axis_of_b_in_HSE06": "0.04 0.11 0.99", "quadrupole_coupling_eQVzz/h_MHz": {"HSE06": -40.4, "DD-PBE0": -40.2, "r²SCAN": -39.4, "PBEsol": -39.1}, "η_in_HSE06": 0.82}, {"nucleus": "¹⁷⁷Hf", "count": 1, "place_Å": "-0.19 -0.47 4.67", "from_the_nearest_atom_with_the_most_spin_Å": 4.7, "neighbours": "8 O at 2.03 to 2.88 Å", "spin_on_each_atom": {"HSE06": 0.0, "DD-PBE0": 0.0, "r²SCAN": 0.0, "PBEsol": 0.0}, "isotropic_a_MHz": {"HSE06": -0.71, "DD-PBE0": -0.72, "r²SCAN": -0.74, "PBEsol": -0.91}, "axial_b_MHz": {"HSE06": 0.04, "DD-PBE0": 0.04, "r²SCAN": 0.05, "PBEsol": 0.05}, "principal_values_in_HSE06_MHz": [-0.77, -0.73, -0.63]}], "agreement_between_methods": {"about": "Each is against HSE06. The overlap is 1 − Σ|s − s′|/Σ(|s| + |s′|) over all atoms, and is 1 where their spins are the same. The counts and the mean are over the shells above that have a principal value of 5 MHz or more in HSE06, and the mean is of the changes' sizes, in the principal value whose axis lies nearest to that of HSE06's largest. DD-PBE0 has nearly HSE06's share of exact exchange in this host, so their agreement is little test.", "DD-PBE0": {"overlap_of_the_atoms'_spins": 1.0, "shells_with_the_same_sign_of_a": "6 of 6", "same_strongest_shell": true, "mean_change_in_the_largest_principal_value_percent": 2}, "r²SCAN": {"overlap_of_the_atoms'_spins": 0.99, "shells_with_the_same_sign_of_a": "6 of 6", "same_strongest_shell": true, "mean_change_in_the_largest_principal_value_percent": 9}, "PBEsol": {"overlap_of_the_atoms'_spins": 0.97, "shells_with_the_same_sign_of_a": "6 of 6", "same_strongest_shell": true, "mean_change_in_the_largest_principal_value_percent": 15}}, "host_crystal": {"space_group": "Pc", "primitive_cell_Å": ["0.0000 5.0511 0.0000", "-0.0077 0.0000 5.0781", "5.2654 0.0000 -0.0080"], "supercell_matrix": [[-2, 1, -1], [1, -2, -1], [-1, -2, 1]], "nearest_image_Å": 12.5}, "run_times": ["a rough start in PBEsol or PBEsol+U, an HSE06 relaxation, and the couplings in HSE06 and then in the three other methods, in VASP (144 atoms): 9,460 s on 16 vCPUs (Intel Xeon)."]}